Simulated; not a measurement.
{"formula": "HfFe6Sn6", "space_group": "P6/mmm", "property": "magnetic ground state among collinear orders", "method": {"name": "r²SCAN", "program": "dft", "known_error": "On metals of V to Ni other than oxides and halides in our tests, it told rightly whether a magnet has a net moment or is an antiferromagnet in 82 of 96, made strong magnets' net moments 14% too large on average, and gave moments to 13 of 22 that have no magnetic order. Its competing phases and elements may have used any of our builds. Put on one zero, their energies agreed within 0.13 meV per atom in nine of ten, but about one magnetic run in fifty ended in another state."}, "notes": ["The moments are spins alone, and a site's is that within a sphere whose radius is about 0.4 of its atom's shortest bond.", "The values with spin–orbit coupling rest on a further run, with no atom moved and the spins started along c. All the others leave it out.", "r²SCAN puts the magnetic metals Cr, Fe and Co too low in energy beside many of their compounds, so one that has been made can seem unstable, most of all where that element is among its competing phases. r²SCAN puts grey tin, the reference for Sn, about 0.1 eV per atom too far below white tin, the metal (against the real difference in Mehl et al., arXiv:2010.07168). So a metal's formation energy can be about 0.1 eV too high for each Sn atom, as our fit to measured intermetallics also finds, with a wide scatter. That changes its energy above the hull only where elemental Sn is a competing phase.", "Plain r²SCAN's moments in the antiferromagnetic metals that we tested were about right where the measured ones are large, but 1 to 2 μB too high where those are about 2 μB or less. Plain r²SCAN also gives moments, small or large, to many metals that have no magnetic order."], "caution": "Some of these results are doubtful; see the notes after them.", "values": {"magnetic_order": "antiferromagnetic", "kind_of_order_is_decided_in_this_method": true, "net_moment_μB_per_formula_unit": 0.0, "site_moments_μB": {"Fe": [2.7, -2.7]}, "with_spin_orbit": {"sizes_of_spin_moments_μB": {"Fe": 2.71}}, "without_it_on_the_same_k_points": {"sizes_of_spin_moments_μB": {"Fe": 2.71}}, "list_of_orders": [{"order": "the ground state's order (spins opposed in none of the Fe–Fe pairs at 2.68 Å, all at 4.41 Å and all at 4.53 Å)", "energy_meV_per_magnetic_atom": -5.4}, {"order": "spins opposed in none of the Fe–Fe pairs at 2.68 Å, none at 4.41 Å and all at 4.53 Å", "energy_meV_per_magnetic_atom": -3.9}, {"order": "parallel spins", "energy_meV_per_magnetic_atom": 0}, {"order": "spins opposed in none of the Fe–Fe pairs at 2.68 Å, all at 4.41 Å and none at 4.53 Å", "energy_meV_per_magnetic_atom": 5.8}]}, "structure": {"cell": {"a": 5.35, "c": 8.935}, "sites": [["Hf", "1a", 0, 0, 0], ["Fe", "6i", 0.5, 0, 0.2476], ["Sn", "2c", "1/3", "2/3", 0], ["Sn", "2d", "1/3", "2/3", 0.5], ["Sn", "2e", 0, 0, 0.3268]], "relaxed_in": "r²SCAN", "starting_structure": "a guess, made by putting other elements into another crystal's structure, and relaxing or resizing it with learned potentials"}, "ground_state": {"method": "r²SCAN", "program": "dft", "energy_above_hull_meV_per_atom": 65}, "notes_on_the_results": {"notes": ["By their coarse meshes of k-points, the list's energies can be several meV off.", "Spins are parallel out to 2.68 Å, and opposed in all of the Fe–Fe pairs at 4.42 Å and in all at 4.51 Å. The spins form alternating (001) layers, 4.5 Å apart.", "This is the lowest state found from 15 collinear starts. The list's distances and energies, per Fe, are from rougher runs with fewer k-points, on the structure relaxed from parallel spins. With the two compared states relaxed and with the full k-points, this state lies 10.1 meV per Fe below parallel spins. The list leaves out further states, from +137 up."]}}